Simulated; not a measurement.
{"formula": "WGe2", "space_group": "I4/mmm", "property": "orbital make-up of the electronic states", "method": {"name": "r²SCAN, with Löwdin's projections of the states", "program": "our DFT code", "known_error": "In our tests on 61 crystals, our DFT code and VASP agreed within 0.05 eV on a centre and 1 point on a share nine times in ten, but another choice of orbitals often changes a share by 10 to 60% of itself, and typically moves a centre by 0.1 eV, or by 0.3 for an early metal's d and 0.7 for a metal's p."}, "notes": ["Our DFT code projects the states on free atoms' orbitals, made orthogonal by Löwdin's method, and our own script averages over energy, so counts and shares are approximate.", "A shell's centre is the mean energy of the middle 80% of its filled states, over all its element's atoms, and its marks are the means around their 10% and 90% points. Its count includes its share of the bonds, so a formally empty shell has one too.", "Energies are from the Fermi level, and states are counted down to −17 eV. A shell may have gaps between its marks, so its centre is a mean and needn't be a level. Weight in a distant band can pull a mark far out, and the centre too.", "Densities of states are of both spins, and are converged to about 5%, except beside narrow peaks and in dips. Those at the Fermi level are averaged over about 0.1 eV, so beside a steep edge they take in its tail.", "The rest of the states lies in shells that aren't named, such as most elements' outer s, or in no orbital, as between the atoms. Most metals' empty p shells aren't projected on, so their neighbours' counts and shares take in part of that weight.", "These states are calculated without spin–orbit coupling, which would split W 5d.", "The remaining notes are on the crystal's structure and ground state.", "The measured crystal that matches it was made under high pressure, and may be only metastable at normal pressure.", "A real form can lie above another if it is made at high pressure or temperature. DFT can also misrank two forms, as r²SCAN puts rutile above anatase, and hcp Co above bcc."], "caution": "The crystal's structure or ground state is in some doubt; see the notes after the results.", "structure": {"cell": {"a": 3.323, "c": 8.179}, "sites": [["W", "2a", 0, 0, 0], ["Ge", "4e", 0, 0, 0.3377]], "relaxed_in": "r²SCAN", "starting_structure": "a calculated one from the Materials Project"}, "values": {"filled_shells": {"W 5d": {"electrons_per_atom": 5.3, "centre_eV": -2.93, "lower_mark_eV": -7.5, "upper_mark_eV": -0.8}, "Ge 4s": {"electrons_per_atom": 1.3, "centre_eV": -9.25, "lower_mark_eV": -12.9, "upper_mark_eV": -3.6}, "Ge 4p": {"electrons_per_atom": 2.6, "centre_eV": -4.76, "lower_mark_eV": -10.5, "upper_mark_eV": -1.9}}, "states_at_the_fermi_level_per_eV_per_atom": 0.19, "mean_states_per_eV_per_atom_in_ranges_from_the_fermi_level": {"−1.5 to 0 eV": 0.28, "−0.3 to 0 eV": 0.24, "0 to 0.3 eV": 0.17, "0 to 1.5 eV": 0.29}, "shares_at_the_fermi_level_percent": {"W 5d": 73, "Ge 4p": 18, "Ge 4s": 7, "the rest": 3}, "states_at_the_fermi_level_per_eV_per_atom_of_its_element": {"W 5d": 0.42, "Ge 4s": 0.02, "Ge 4p": 0.052}}, "ground_state": {"method": "r²SCAN", "program": "our DFT code", "energy_above_hull_meV_per_atom": 127, "magnetic_order": "none"}, "notes_on_the_results": {"notes": ["Within 1.5 eV of the Fermi level the density of states, per eV and atom and averaged over about 0.1 eV, is highest (0.51) at the upper end of that range. Within 1.5 eV of the Fermi level it is lowest (0.16) at +0.05 eV.", "The remaining notes are on the crystal's structure and ground state.", "Another structure of this formula, one from the Materials Project in space group Pnma, lies 58 meV per atom below the crystal."]}, "run_times": {"this_property": ["Our DFT code, r²SCAN single point with density of states (3 atoms, 12×12×12 k-mesh, 21×21×21 k-mesh for the density of states): 9 s on 4 vCPUs (AMD EPYC)."]}}